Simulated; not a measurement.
{"material": "amorphous SiO₂/largely crystalline HfO₂ with an oxide layer of 75% Sr and 25% Nd", "family": "dipole layers between amorphous silica and largely crystalline hafnia", "design": {"dopant": "Nd", "codopant": "Sr", "share": 75}, "added_cations_1e14_per_cm2": {"Nd": 1.81, "Sr": 5.44}, "method": "Learned potentials made this structure. NEP89 quenched the two films, and PET-MAD relaxed them, and then, with every mass set to 25 u, melted the middle of the stack at 5000 K, held it at 3200 K for 4.5 ps, cooled it to 1400 K in 9 ps and then to 100 K, and relaxed it. r²SCAN in our DFT code at 500 eV (PAW, Γ point, dipole correction) then relaxed it for up to 12 steps, towards 0.12 eV/Å. Atoms tagged 0 stayed where the potentials put them, and those tagged 2 moved as one body. The undoped stacks' and crystalline oxides' values were calculated beforehand in our DFT code, with the same PAW files. A threshold shift is the vacuum step of a blank, which is the same stack with a layer of HfO₂, less this stack's. The learned potential is poor for open 4f shells, so it melted La in place of Nd, and only the DFT relaxation tells the two apart. There Nd is trivalent, with its 4f electrons held in the core, so their levels are left out of the gap.", "check_against_measurements": "This method missed its check: for six elements, differences between mean shifts were 0.32 V off, where 0.25 was allowed and predicting no change gives 0.44. That supports a large change's direction, and not its size. The other quantities are unchecked. No measured shift was compared for Nd. Measured with Sr alone, in other stacks: the most negative of five caps of unknown dose (Kirsch et al., Applied Physics Letters, 2008), whose shifts were 0.25 to 0.6 V in size (Sivasubramani et al., VLSI Symposium 2007).", "limits": "There is no silicon channel, gate metal or fixed charge, and the layer was put at the interface by hand. The potentials have no explicit long-range electrostatics. PET-MAD's energies favour large dipoles more than r²SCAN's do, so it probably exaggerates differences between layers. The slab's free faces can set its gap. The melt's height is fixed by an assumed volume for each oxide, which the added thickness mostly repeats.", "note": "This is one small glass. Its step scatters from glass to glass by 0.6 to 1.2 V, depending on the layer, so only the mean of many is a prediction. A state's shares are as our DFT code divides it among the atoms, and another division would give other shares.", "caution": "Some of these results are doubtful; see the notes after them.", "zero_of_the_shifts": "The blank only adds HfO₂ to HfO₂, which should shift nothing, yet its vacuum step lies 0.26 ± 0.05 V from that of the stack with no layer, for an unknown cause. So the zero of these shifts is unsure by about that much, and those from the blank were mostly more negative than the measured ones.", "threshold_shift_of_all_cells_V": {"mean": -0.955, "standard_error": 0.083, "cells": 128, "mean_from_the_stack_with_no_layer": -0.69}, "r2SCAN": {"vacuum_step_hafnia_less_silica_eV": -0.534, "slab_gap_eV": 4.336, "highest_filled_state_shares": {"O": 0.94, "Si": 0.0, "Hf": 0.03, "Sr": 0.02, "Nd": 0.01}, "lowest_empty_state_shares": {"O": 0.43, "Si": 0.01, "Hf": 0.54, "Sr": 0.01, "Nd": 0.0}, "threshold_shift_V": -0.417, "largest_force_left_eV_per_angstrom": 0.086, "dopants": {"Nd": {"effective_coordination_number": 5.04, "oxygen_bond_angstrom": 2.34, "share_of_its_oxygens_on_Si": 0.55, "share_of_its_oxygens_on_Hf": 0.45}, "Sr": {"effective_coordination_number": 5.42, "oxygen_bond_angstrom": 2.556, "share_of_its_oxygens_on_Si": 0.52, "share_of_its_oxygens_on_Hf": 0.56}}, "Si_O_Si_bridges": 40, "oxygens_on_one_Si": 15, "O_O_bonds": 0}, "structure_from_the_learned_potentials": {"cell_angstrom": [10.5, 10.5, 29.0], "elements": "O O O O Si O O Si O O O Si O O Si O O Si O O O O O O O O O O Si O Si O Si O O Si O Si O O O O Si O Si O O Si O O Si Si Si O O Si O O O O O Si Si O Si Si O Si Si Si O O O O O O O O O O Hf Hf Hf Hf Hf O Hf O O Hf Hf O O O O O O O O Hf O O O Hf Hf O Hf O O Hf Hf O Hf O O Hf O O O O O O Hf O O Hf Hf Hf O O Hf Hf Hf O Hf O O O O O O O O O Sr O Sr Sr Sr O Nd O O O Sr O Sr O O O Nd", "tags": "01000010101100001000110010110110011101110110101010101000111111100011011021212121222121112212122222112212122111122221211112211211211122221111122111111111111111111", "positions_angstrom": [[1.927, 1.31, 7.561], [8.404, 9.399, 12.251], [3.949, 4.829, 5.79], [0.362, 1.265, 5.44], [1.901, 1.433, 5.928], [4.692, 8.739, 5.306], [5.562, 5.224, 13.046], [2.369, 4.428, 5.92], [3.819, 3.833, 11.589], [0.579, 6.617, 7.364], [10.181, 7.895, 9.965], [4.846, 5.03, 11.557], [9.398, 4.539, 7.141], [5.057, 4.369, 7.99], [8.849, 8.543, 5.986], [2.846, 0.21, 5.414], [0.586, 9.202, 11.998], [0.757, 1.27, 8.677], [10.086, 7.746, 5.264], [2.122, 8.178, 5.785], [5.276, 6.629, 15.218], [9.243, 5.691, 11.838], [7.41, 8.107, 5.353], [7.438, 3.297, 8.366], [5.646, 2.448, 9.982], [5.612, 6.641, 6.599], [4.867, 8.228, 9.745], [2.311, 8.155, 10.331], [5.364, 5.053, 6.56], [4.19, 1.224, 16.03], [6.848, 3.035, 14.939], [6.166, 9.104, 7.424], [8.04, 3.655, 6.889], [3.813, 1.0, 11.3], [10.459, 5.241, 9.479], [8.682, 8.232, 9.128], [9.86, 1.13, 7.873], [9.828, 9.379, 13.063], [6.451, 2.13, 13.672], [0.898, 2.427, 9.737], [2.357, 2.89, 5.366], [8.033, 9.556, 9.708], [0.77, 0.966, 14.624], [6.804, 4.389, 6.079], [4.847, 5.188, 14.597], [1.598, 4.3, 7.375], [3.968, 8.681, 12.38], [5.981, 8.136, 6.116], [6.313, 0.25, 11.37], [1.528, 5.65, 5.165], [5.161, 0.982, 10.445], [9.491, 1.085, 6.286], [6.05, 3.75, 9.147], [8.904, 10.156, 5.834], [3.611, 9.394, 7.612], [0.962, 7.053, 5.846], [5.489, 3.917, 15.398], [0.876, 10.281, 9.512], [8.159, 6.763, 9.615], [8.737, 1.315, 11.082], [6.1, 4.796, 10.451], [7.922, 10.481, 11.099], [3.817, 7.939, 10.987], [8.875, 8.168, 7.56], [4.966, 9.235, 8.503], [0.256, 5.11, 7.879], [3.992, 6.344, 11.208], [9.502, 6.199, 10.386], [3.306, 9.262, 6.012], [0.948, 8.98, 10.439], [5.128, 0.225, 9.051], [8.444, 2.309, 6.066], [2.64, 6.613, 23.773], [0.605, 3.874, 17.49], [2.635, 1.364, 23.776], [1.942, 1.233, 17.573], [6.137, 9.053, 23.831], [4.67, 2.441, 18.376], [4.384, 1.403, 21.821], [2.638, 5.209, 20.193], [9.638, 5.242, 22.301], [4.388, 2.656, 23.406], [0.889, 7.905, 23.403], [9.433, 2.535, 17.233], [7.886, 7.906, 23.403], [3.25, 5.046, 14.622], [0.535, 8.295, 19.759], [10.003, 2.522, 19.393], [7.887, 1.406, 21.821], [0.888, 2.655, 23.404], [0.759, 4.358, 19.416], [2.638, 9.054, 23.835], [4.399, 10.103, 18.102], [0.889, 4.127, 22.015], [0.884, 1.404, 21.819], [2.638, 3.804, 23.833], [9.636, 6.61, 23.773], [7.885, 6.655, 21.818], [7.516, 7.412, 16.475], [4.335, 9.162, 19.83], [6.136, 6.612, 23.773], [9.638, 3.801, 23.827], [2.72, 0.016, 20.245], [2.64, 10.492, 22.306], [1.118, 1.025, 19.408], [6.137, 1.363, 23.776], [6.137, 5.242, 22.302], [6.159, 4.408, 20.12], [1.423, 10.103, 15.305], [8.076, 10.195, 19.182], [4.105, 3.76, 19.675], [7.887, 9.378, 22.015], [6.138, 10.492, 22.306], [9.638, 9.05, 23.827], [6.138, 3.804, 23.83], [7.943, 3.262, 19.9], [4.385, 6.653, 21.816], [9.918, 10.349, 20.232], [1.131, 9.48, 18.328], [2.191, 2.813, 19.717], [5.002, 7.501, 18.547], [4.387, 4.126, 22.016], [4.387, 7.904, 23.403], [3.649, 4.817, 17.954], [2.758, 7.888, 16.864], [7.888, 2.656, 23.404], [5.698, 8.167, 16.7], [5.746, 1.144, 17.382], [4.388, 9.376, 22.017], [9.316, 0.597, 17.739], [2.817, 10.037, 16.802], [2.927, 6.654, 18.42], [9.639, 10.492, 22.304], [0.891, 9.378, 22.017], [2.638, 5.241, 22.303], [7.887, 4.128, 22.014], [2.688, 7.952, 19.937], [10.075, 0.369, 13.677], [6.879, 9.822, 17.46], [9.078, 8.311, 18.997], [8.193, 3.97, 18.087], [9.638, 1.36, 23.776], [0.886, 6.653, 21.819], [9.462, 4.937, 20.225], [2.957, 7.61, 14.374], [0.86, 6.502, 18.741], [7.974, 3.283, 12.102], [7.675, 6.339, 18.848], [7.952, 6.456, 14.176], [0.038, 2.023, 15.602], [2.094, 2.51, 11.64], [6.22, 9.837, 20.211], [9.749, 8.227, 14.164], [7.196, 1.589, 19.068], [9.638, 8.98, 16.528], [7.245, 2.105, 16.253], [4.737, 0.357, 13.594], [8.029, 4.064, 14.532], [4.509, 9.248, 15.481], [1.971, 1.751, 13.872], [2.789, 3.138, 16.385]]}, "structure_after_r2SCAN": {"cell_angstrom": [10.5, 10.5, 29.0], "elements": "O O O O Si O O Si O O O Si O O Si O O Si O O O O O O O O O O Si O Si O Si O O Si O Si O O O O Si O Si O O Si O O Si Si Si O O Si O O O O O Si Si O Si Si O Si Si Si O O O O O O O O O O Hf Hf Hf Hf Hf O Hf O O Hf Hf O O O O O O O O Hf O O O Hf Hf O Hf O O Hf Hf O Hf O O Hf O O O O O O Hf O O Hf Hf Hf O O Hf Hf Hf O Hf O O O O O O O O O Sr O Sr Sr Sr O Nd O O O Sr O Sr O O O Nd", "tags": "01000010101100001000110010110110011101110110101010101000111111100011011021212121222121112212122222112212122111122221211112211211211122221111122111111111111111111", "positions_angstrom": [[1.927, 1.31, 7.561], [8.533, 9.493, 12.281], [3.949, 4.829, 5.79], [0.362, 1.265, 5.44], [1.901, 1.433, 5.928], [4.692, 8.739, 5.306], [5.792, 5.304, 12.993], [2.369, 4.428, 5.92], [3.96, 3.901, 11.631], [0.579, 6.617, 7.364], [10.255, 7.909, 9.937], [4.975, 5.1, 11.572], [9.398, 4.539, 7.141], [5.057, 4.369, 7.99], [8.849, 8.543, 5.986], [2.846, 0.21, 5.414], [0.694, 9.307, 11.914], [0.757, 1.27, 8.677], [10.086, 7.746, 5.264], [2.122, 8.178, 5.785], [5.629, 6.749, 15.14], [9.415, 5.778, 11.85], [7.41, 8.107, 5.353], [7.438, 3.297, 8.366], [5.678, 2.478, 9.966], [5.612, 6.641, 6.599], [4.917, 8.213, 9.72], [2.381, 8.151, 10.291], [5.364, 5.053, 6.56], [4.564, 1.377, 15.912], [7.184, 3.133, 14.816], [6.166, 9.104, 7.424], [8.04, 3.655, 6.889], [3.89, 0.998, 11.206], [10.488, 5.242, 9.472], [8.726, 8.246, 9.132], [9.86, 1.13, 7.873], [9.996, 9.466, 13.03], [6.706, 2.233, 13.573], [0.914, 2.418, 9.739], [2.357, 2.89, 5.366], [8.1, 9.564, 9.726], [1.066, 1.047, 14.506], [6.804, 4.389, 6.079], [5.174, 5.298, 14.576], [1.598, 4.3, 7.375], [4.049, 8.808, 12.311], [5.981, 8.136, 6.116], [6.406, 0.286, 11.332], [1.528, 5.65, 5.165], [5.256, 0.99, 10.396], [9.491, 1.085, 6.286], [6.068, 3.78, 9.143], [8.904, 10.156, 5.834], [3.611, 9.394, 7.612], [0.962, 7.053, 5.846], [5.865, 4.038, 15.351], [0.917, 10.256, 9.414], [8.228, 6.78, 9.64], [8.836, 1.348, 11.007], [6.164, 4.851, 10.404], [8.021, 10.523, 11.096], [3.88, 7.982, 10.979], [8.875, 8.168, 7.56], [4.966, 9.235, 8.503], [0.256, 5.11, 7.879], [4.084, 6.409, 11.288], [9.604, 6.257, 10.383], [3.306, 9.262, 6.012], [1.03, 8.998, 10.382], [5.191, 0.231, 9.007], [8.444, 2.309, 6.066], [3.08, 6.823, 23.594], [1.048, 4.046, 17.326], [3.076, 1.574, 23.597], [2.322, 1.406, 17.416], [6.578, 9.263, 23.653], [5.071, 2.604, 18.231], [4.825, 1.614, 21.643], [3.086, 5.396, 20.029], [10.079, 5.452, 22.123], [4.828, 2.867, 23.227], [1.329, 8.116, 23.225], [9.848, 2.679, 17.078], [8.327, 8.116, 23.224], [3.582, 5.138, 14.675], [0.978, 8.473, 19.631], [10.436, 2.697, 19.21], [8.327, 1.616, 21.642], [1.328, 2.866, 23.226], [1.186, 4.548, 19.236], [3.079, 9.264, 23.656], [4.812, 10.224, 17.932], [1.33, 4.337, 21.837], [1.324, 1.615, 21.641], [3.078, 4.015, 23.654], [10.077, 6.82, 23.595], [8.325, 6.866, 21.64], [7.874, 7.558, 16.365], [4.766, 9.331, 19.688], [6.576, 6.823, 23.595], [10.078, 4.012, 23.648], [3.158, 0.206, 20.068], [3.08, 10.702, 22.128], [1.545, 1.213, 19.253], [6.578, 1.574, 23.597], [6.578, 5.452, 22.124], [6.596, 4.593, 19.949], [1.753, 10.214, 15.205], [8.511, 10.358, 19.012], [4.542, 3.932, 19.542], [8.328, 9.589, 21.837], [6.578, 10.703, 22.127], [10.079, 9.26, 23.648], [6.579, 4.014, 23.652], [8.374, 3.446, 19.731], [4.826, 6.864, 21.638], [10.353, 10.534, 20.064], [1.566, 9.647, 18.186], [2.624, 3.006, 19.537], [5.422, 7.666, 18.431], [4.828, 4.337, 21.837], [4.828, 8.114, 23.225], [4.101, 4.987, 17.82], [3.147, 8.037, 16.747], [8.328, 2.867, 23.225], [6.07, 8.348, 16.577], [6.148, 1.29, 17.256], [4.828, 9.587, 21.838], [9.742, 0.736, 17.566], [3.187, 10.201, 16.679], [3.364, 6.822, 18.301], [10.08, 10.702, 22.125], [1.332, 9.588, 21.838], [3.078, 5.452, 22.124], [8.328, 4.339, 21.836], [3.112, 8.14, 19.798], [10.278, 0.426, 13.692], [7.287, 9.975, 17.324], [9.514, 8.48, 18.846], [8.623, 4.138, 17.906], [10.078, 1.57, 23.598], [1.327, 6.863, 21.64], [9.892, 5.12, 20.044], [3.26, 7.681, 14.325], [1.291, 6.681, 18.603], [8.154, 3.374, 11.965], [8.107, 6.497, 18.657], [8.232, 6.541, 14.111], [0.431, 2.192, 15.438], [2.292, 2.524, 11.52], [6.638, 10.069, 20.039], [10.008, 8.278, 14.087], [7.645, 1.774, 18.884], [10.049, 9.078, 16.414], [7.636, 2.225, 16.116], [4.876, 0.544, 13.53], [8.352, 4.143, 14.356], [4.861, 9.375, 15.33], [2.235, 1.727, 13.622], [3.266, 3.308, 16.38]]}, "notes_on_the_results": {"known_limit": "Where our DFT code holds a lanthanide's 4f shell in the core, it uses pslibrary's PAW files with an added f projector. That projector was set by agreement with VASP, so a repeat in VASP isn't wholly independent. "}, "run_times": ["melt and quench of 2 cells with the learned potential PET-MAD, 64 runs (161 atoms): 1,930 to 5,712 s each on 4 vCPUs (AMD EPYC, Intel Xeon).", "r²SCAN relaxation in our DFT code, 128 runs (161 atoms): 146 to 1,354 s each on 16 vCPUs (AMD EPYC, Intel Xeon).", "HSE06 single point in our DFT code, 4 runs (161 atoms): 535 to 1,103 s each on 16 vCPUs (AMD EPYC, Intel Xeon)."]}